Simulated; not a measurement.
{"formula": "YAl4Sn", "space_group": "F-43m", "property": "electric field gradients and quadrupole couplings", "method": {"name": "r²SCAN", "program": "dft", "known_error": "In our tests on 74 crystals, 83 quadrupole couplings of various elements lay typically 10% from the measured ones, and within 25% four times in five, though small ones can be far off."}, "notes": ["The gradients are for atoms at rest. Vzz is the tensor's principal value of largest size. A coupling is the size of eQVzz/h, for the isotope's tabulated quadrupole moment Q (Stone, IAEA, INDC(NDS)-0833, 2021).", "Spin–orbit coupling is left out, which can move the gradients at and beside Sn. In our tests it moved some heavy elements' by next to nothing, and Bi's in Bi₂Se₃ by over half."], "caution": "Some of these results are doubtful; see the notes after them.", "values": {"sites": {"Y": {"Vzz_1e21_V_per_m2": 0.0}, "Al": {"Vzz_1e21_V_per_m2": -0.07, "asymmetry": 0.0, "Vzz_axis": "along ⟨111⟩", "isotope": "27Al", "quadrupole_coupling_size_MHz": 0.257, "highest_NQR_line_MHz": 0.077}, "Sn": {"Vzz_1e21_V_per_m2": 0.0}}}, "structure": {"cell": {"a": 7.81}, "sites": [["Y", "4a", 0, 0, 0], ["Al", "16e", 0.625, 0.625, 0.625], ["Sn", "4c", 0.25, 0.25, 0.25]], "relaxed_in": "r²SCAN", "starting_structure": "a calculated one from the Alexandria database"}, "ground_state": {"method": "r²SCAN", "program": "dft", "energy_above_hull_meV_per_atom": 109, "magnetic_order": "none"}, "notes_on_the_results": {"notes": ["At Al, a coarser mesh of k-points changes the gradient by 11%.", "Among the atoms of Al, Vzz lies along 4 different directions.", "By Löwdin's projections, Al's p orbital along the axis of Vzz holds 0.68 electrons, and the two across it 0.76 each on average. These counts move charge from anions to cations, so they compare only between sites with like neighbours, and to about 0.03 electron. In our tests an imbalance of under 0.2 electron followed the gradient poorly."]}, "run_times": {"this_property": ["r²SCAN single point with electric field gradients, 2 runs (6 atoms): 9 s (12×12×12 k-mesh) and 12 s (15×15×15 k-mesh) on 4 vCPUs (AMD EPYC).", "r²SCAN single point (6 atoms, 9×9×9 k-mesh): 6 s on 4 vCPUs (AMD EPYC).", "Together these used 1.8 vCPU-minutes."]}}